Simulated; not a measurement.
{"formula": "MgSnSb", "space_group": "P2_1/m", "property": "Bader charges", "method": {"name": "r²SCAN+rVV10, with Bader's analysis of the density", "program": "our DFT code", "known_error": "In our tests on over 100 crystals, our DFT code's and VASP's mean charges of an element differed by 0.01 e in the median, and by about 0.3 e at most, in perchlorates, where our DFT code's match a calculation with all the electrons."}, "notes": ["A Bader charge is not an oxidation state: in a salt it's usually smaller, and in an alloy it also counts how the atoms share the space.", "Our own script averages the atoms' charges, and gives any maximum of the density on a bond between two like atoms of a non-metal or metalloid to those atoms.", "Electrons between the atoms, as in an electride, count as an atom's unless the density has a maximum there.", "The values leave out spin–orbit coupling."], "structure": {"cell": {"a": 4.279, "b": 4.091, "c": 9.317, "beta": 90.08}, "sites": [["Mg", "2e", 0.1723, 0.25, 0.3603], ["Sn", "2e", 0.2513, 0.25, 0.972], ["Sb", "2e", 0.3274, 0.25, 0.6711]], "relaxed_in": "r²SCAN+rVV10", "starting_structure": "a calculated one from the Alexandria database"}, "values": {"mean_charges_e": {"Mg": 1.55, "Sn": 0.05, "Sb": -1.6}, "mean_basin_volumes_Å3": {"Mg": 7.9, "Sn": 28.9, "Sb": 44.7}}, "ground_state": {"method": "r²SCAN+rVV10", "program": "our DFT code", "energy_above_hull_meV_per_atom": 97, "magnetic_order": "none"}, "run_times": {"this_property": ["Our DFT code, r²SCAN+rVV10 single point with Bader charges (6 atoms, 576 k-points): 16 s on 16 vCPUs (Intel Xeon)."]}}